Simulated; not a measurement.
{"formula": "Ag2HgBr3Cl", "space_group": "Cm", "property": "refractive index and optical absorption", "method": {"name": "r²SCAN+rVV10 by independent particles, moved to HSE06's gap, without excitons, local fields, phonons or spin–orbit coupling", "program": "dft", "known_error": "In our tests on 54 crystals with direct gaps over 1.2 eV, it missed the refractive index measured below the gap by 3% on average, while Abbe numbers were about a quarter too high, and absorption near the edge was often only half the measured."}, "notes": ["If p, d or f levels of Hg form a band edge, spin–orbit coupling mixes them, which can brighten a weak or forbidden transition, though not one that parity forbids, and can shrink the spread between polarisations.", "The onsets share the error of HSE06's gap. In our tests on 80 compounds of Cu or Ag, HSE06 missed the measured gap by 0.35 eV on average, and was usually too narrow.", "The remaining notes are on the crystal's structure and ground state.", "r²SCAN+rVV10 puts Cu's and Ag's filled d levels too high, so such a compound's gap is typically 1 to 2 eV too narrow, and can close."], "caution": "Some of these results are doubtful; see the notes after them.", "values": {"refractive_index_at_long_wavelengths": 2.19, "electronic_permittivity": 4.81, "refractive_index_at_589_nm": 2.34, "refractive_index_at_589_nm_by_polarisation": {"at 49° from c": 2.21, "along b": 2.27, "at 24° from a": 2.51}, "birefringence_at_long_wavelengths": 0.213, "birefringence_at_589_nm": 0.295, "abbe_number": null, "onset_of_direct_absorption_at_1_per_μm_eV": 2.59, "onset_above_band_gap_eV": 0.66, "onset_of_direct_absorption_at_10_per_μm_eV": 3.07, "direct_absorption_at_589_nm_per_μm": 0.15, "efficiency_of_an_ideal_solar_cell_0.5_μm_thick_by_direct_absorption_percent": 10.9}, "structure": {"cell": {"a": 13.982, "b": 4.215, "c": 6.859, "beta": 115.16}, "sites": [["Ag", "2a", 0, 0, 0], ["Ag", "2a", 0.2506, 0, 0.2409], ["Hg", "2a", 0.525, 0, 0.5512], ["Br", "2a", 0.3877, 0, 0.7144], ["Br", "2a", 0.6305, 0, 0.3166], ["Br", "2a", 0.8796, 0, 0.2244], ["Cl", "2a", 0.1368, 0, 0.8126]], "relaxed_in": "r²SCAN+rVV10", "starting_structure": "a calculated one from the Open Quantum Materials Database"}, "ground_state": {"method": "r²SCAN+rVV10", "program": "dft", "energy_above_hull_meV_per_atom": 25, "magnetic_order": "none"}, "notes_on_the_results": {"notes": ["Every transition is moved up by 0.83 eV, which makes the least direct gap 1.95 eV, as in HSE06. The band gap in HSE06 is 1.93 eV, and without phonons nothing is absorbed between the two.", "The transition across r²SCAN+rVV10's least direct gap, at Γ, is weak: its Kane energy 2|p|²/m is 0.01 eV, as a mean over polarisations. The first transition at that point whose mean Kane energy is 1 eV or more lies 1.49 eV higher.", "Direct absorption that is under 1 per μm, but can still matter in a thick piece, begins at the least direct gap of 1.95 eV.", "Some polarisation reaches 1 per μm at 2.45 eV, and at 2.95 eV all of them do, a spread of 0.50 eV. The first polarisation lies along b and the last at 45° from c, 90° apart.", "Up to 9 eV, the mean ε₂, smoothed by 0.1 eV, has peaks of 2.8 at 3.5 eV and 5.4 at 6.6 eV.", "Light of 589 nm lies above the direct gap, so the index there is the real part of a complex one, which we haven't tested and which can change fast with the wavelength. The mean index rises by 0.1338 from 656 to 486 nm, for an Abbe number of 10.0, which doesn't count, since the crystal absorbs at or near those wavelengths.", "Sunlight (AM1.5G) offers 16.3 mA/cm² above the band gap of 1.93 eV, of which a film 500 nm thick on a mirror, with no reflection at its front, absorbs 7.4. With only the radiative loss of a perfect absorber with that gap, a film's efficiency would be 10.9%.", "The remaining notes are on the crystal's structure and ground state.", "The crystal's relaxation moved far from the starting structure.", "The crystal's relaxation began in space group P1 with 7 atoms in the primitive cell, and ended within 0.03 Å of the higher symmetry of space group Cm."]}, "run_times": {"this_property": ["HSE06 single point with band energies (7 atoms, 96 k-points, bands at 2 k-points): 51 s on 16 vCPUs (Intel Xeon).", "r²SCAN+rVV10 single point with independent-particle optics (7 atoms, 96 k-points, 77 bands, k·p interpolation between the k-points): 37 s on 4 vCPUs (AMD EPYC).", "r²SCAN+rVV10 single point with independent-particle optics (7 atoms, 96 k-points, 1 k-point for the optics, 12 empty bands): 43 s on 4 vCPUs (Intel Xeon).", "Together these used 19 vCPU-minutes."]}}